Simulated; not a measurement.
{"material": "P4/mbm Nb₃Si₂(100) on Im-3m Ta(110)", "family": "joints between two conductors", "design": {"substrate": "Ta", "film": "Nb3Si2", "fit": 1}, "method": "One abrupt interface between two stoichiometric slabs in vacuum, at 0 K, with the film strained to the substrate. Indices are on the axes of each space group's standard setting. Each crystal was relaxed beforehand in r²SCAN+rVV10 in VASP. The learned potential PET-MAD ranked its faces and endings, and with D3 chose the arrangement, and but for magnetic metals and some other magnets set the film's thinning and inner displacements and each slab's far face, which DFT holds as they are. r²SCAN+rVV10 in our DFT code (PAW, 480 eV, dipole correction) relaxed up to 6 Å on each side of the interface, and the same atoms of each slab alone, for up to three pairs of endings. The values are those of the pair with the highest work of separation less the cost of its two cuts, which is the potential's less what the bare slabs gain in DFT.", "check_against_measurements": {"summary": "The works were compared with published values for 30 pairs. The 6 pairs of solid elements, whose values rest on estimated surface energies, were 0.27 J/m² off (root mean square), but the 24 of a metal on a carbide, nitride or boride, mostly measured as liquid drops and then raised by 28% (the median by which the solid metals' calculated surface energies exceed their liquids' measured surface tensions), were 1.3 J/m² too high on average, and their differences hardly beat predicting none (1.15 against 1.26 J/m²). The work functions of 41 faces, nearly all of elements, were 0.31 eV off, and 0.11 eV too low on average. Works between other compounds, and the distance, are unchecked. About a fifth of the library was added after this comparison: most of its magnets, ordered alloys and semimetals, every crystal of over 24 atoms, and those with Pr, Nd or a noble gas.", "properties": {"work of separation": {"bar": "missed, with an error in a change of 1.18 J/m², against a bar of 0.45 and 1.44 for predicting no change", "least_change_taken_as_resolved": "1.45 J/m²"}, "contact potential": {"bar": "missed, with an error in a change of 0.41 eV, against a bar of 0.30 and 0.82 for predicting no change", "least_change_taken_as_resolved": "0.45 eV"}}}, "warnings": ["Nothing tests how far the two crystals would react in time, or whether this interface could be grown. Other faces, endings or oxygen contents can give very different values."], "substrate": {"formula": "Ta", "space_group": "Im-3m", "lattice_lengths_A": [3.294, 3.294, 3.294], "face": "(110)", "cells_in_the_ending": 1, "outer_planes_before_relaxing": "Ta, Ta at 2.3 Å", "bare_work_function_eV": 4.98}, "film": {"formula": "Nb3Si2", "space_group": "P4/mbm", "lattice_lengths_A": [6.72, 6.72, 3.497], "face": "(100)", "cells_in_the_ending": 1, "outer_planes_before_relaxing": "Nb, NbSi at 1.0 Å, NbSi at 2.4 Å", "on_the_relaxed_bare_face": "each element's outermost atom lies at a depth of 0.0 Å for Nb and 0.5 Å for Si", "note": "The lattice lengths are the unstrained crystal's, and the bare levels the strained film's.", "bare_work_function_eV": 3.44}, "fit": "4 cells of Nb₃Si₂(100) on 12 of Ta(110), with [010] along [001], in 92.1 Å² and 140 atoms; the film is strained by −0.1% and −2.0% in the plane and +0.9% along its normal", "values": {"work_of_separation_J_per_m2": 4.17, "shortest_distance_across_A": 2.48, "contact_potential_eV": -1.53}, "standard_errors": {"work_of_separation_J_per_m2": 0.05, "contact_potential_eV": 0.44, "shortest_distance_across_A": 0.01}, "definitions": {"work_of_separation_J_per_m2": "The energy to part the interface into two relaxed slabs, with the film still strained.", "shortest_distance_across_A": "The shortest distance between an atom of the substrate and one of the film.", "contact_potential_eV": "The film's work function less the substrate's, on the bare faces that join.", "standard_errors": "Rough allowances for tied endings, a field in a slab, charge in r²SCAN's bands or a semimetal's gap on the k-mesh. They aren't statistical, and leave out the method's own error."}, "search": ["the learned potential PET-MAD, with D3's dispersion, relaxed 30 placings of 3 pairs of endings, and has a work of separation of 4.50 J/m² for this one", "Nb₃Si₂ ends, before relaxing and in one cell of its face, in Nb, NbSi at 1.0 Å, NbSi at 2.4 Å"], "other_endings": ["in the same DFT with Nb₃Si₂ ending in NbSi, Nb at 1.2 Å, NbSi at 2.2 Å, which ranks 0.03 J/m² behind: contact potential −0.66 eV and work of separation 4.27 J/m², with a bare work function of 4.32 eV for Nb₃Si₂ and Si–Ta nearest across (its joined cell's furthest atom, of Nb, moved 0.54 Å)", "in the same DFT with Nb₃Si₂ ending in NbSi, NbSi at 1.5 Å, Nb at 2.5 Å, which ranks 0.31 J/m² behind: contact potential −0.57 eV and work of separation 3.88 J/m², with a bare work function of 4.40 eV for Nb₃Si₂ and Si–Ta nearest across (its joined cell's furthest atom, of Si, moved 0.38 Å)", "another pair of endings ties with the first, in this ranking or in the potential's alone, so its values could have come first"], "bonding": "shortest distance across 2.48 Å (Nb–Ta, the film's atom first); contacts within 1.17 times their covalent radii and 0.7 Å of both atoms' shortest: Nb–Ta 18.5 per nm² at 2.48–3.23 Å, Si–Ta 10.9 per nm² at 2.55–3.07 Å", "structure": {"cell_A": [[-3.804, -5.379, 0.0], [11.411, -8.069, 0.0], [0.0, 0.0, 38.4]], "symbols": "Ta Ta Ta Ta Ta Ta Ta Ta Ta Ta Ta Ta Ta Ta Ta Ta Ta Ta Ta Ta Ta Ta Ta Ta Ta Ta Ta Ta Ta Ta Ta Ta Ta Ta Ta Ta Ta Ta Ta Ta Ta Ta Ta Ta Ta Ta Ta Ta Ta Ta Ta Ta Ta Ta Ta Ta Ta Ta Ta Ta Si Nb Nb Si Nb Si Nb Nb Si Nb Si Nb Nb Si Nb Si Nb Nb Si Nb Si Nb Nb Si Nb Si Nb Nb Si Nb Si Nb Nb Si Nb Si Nb Nb Si Nb Si Nb Nb Si Nb Si Nb Nb Si Nb Si Nb Nb Si Nb Si Nb Nb Si Nb Si Nb Nb Si Nb Si Nb Nb Si Nb Si Nb Nb Si Nb Si Nb Nb Si Nb", "substrate_atoms": 60, "positions_from_the_learned_potential_A": [[-0.95, -5.38, 7.37], [0.0, -4.04, 9.57], [-0.95, -5.38, 11.94], [0.02, -4.01, 14.23], [-0.96, -5.39, 16.48], [-1.9, -2.69, 7.37], [-0.95, -1.35, 9.57], [-1.9, -2.69, 11.94], [-0.92, -1.31, 14.24], [9.55, -10.67, 16.27], [2.85, -8.07, 7.37], [3.8, -6.72, 9.57], [2.85, -8.07, 11.94], [3.84, -6.72, 14.25], [2.69, -8.07, 16.48], [1.9, -5.38, 7.37], [2.85, -4.04, 9.57], [1.9, -5.38, 11.94], [2.88, -4.0, 14.25], [1.99, -5.31, 16.3], [0.95, -2.69, 7.37], [1.9, -1.35, 9.57], [0.95, -2.69, 11.94], [1.88, -1.38, 14.3], [0.88, -2.78, 16.91], [0.0, -0.0, 7.37], [-2.85, -4.04, 9.57], [0.0, -0.0, 11.94], [-2.88, -4.09, 14.19], [-3.72, -5.44, 16.72], [6.66, -10.76, 7.37], [7.61, -9.41, 9.57], [6.66, -10.76, 11.94], [7.61, -9.38, 14.25], [6.72, -10.91, 16.49], [5.71, -8.07, 7.37], [6.66, -6.72, 9.57], [5.71, -8.07, 11.94], [6.69, -6.68, 14.34], [5.71, -8.07, 16.45], [4.76, -5.38, 7.37], [5.71, -4.04, 9.57], [4.75, -5.38, 11.94], [5.7, -4.06, 14.31], [4.74, -5.34, 16.74], [3.8, -2.69, 7.37], [0.95, -6.72, 9.57], [3.8, -2.69, 11.94], [0.91, -6.76, 14.2], [3.72, -2.64, 16.73], [8.56, -8.07, 7.37], [9.51, -6.72, 9.57], [8.56, -8.07, 11.94], [9.49, -6.75, 14.31], [8.61, -8.1, 16.77], [7.61, -5.38, 7.37], [4.75, -9.41, 9.57], [7.61, -5.38, 11.94], [4.73, -9.46, 14.28], [3.82, -10.76, 16.92], [-0.42, -7.61, 31.03], [3.77, -4.71, 30.48], [1.74, -7.58, 29.56], [1.44, -4.97, 29.45], [2.88, -2.93, 28.46], [0.52, -6.28, 27.63], [3.06, -5.71, 27.29], [1.17, -8.38, 26.23], [2.41, -3.6, 25.97], [0.98, -5.62, 25.1], [-0.44, -7.65, 24.23], [3.65, -4.88, 23.94], [1.73, -7.55, 22.91], [1.45, -4.94, 22.54], [2.86, -2.96, 21.64], [0.49, -6.36, 20.87], [3.12, -5.67, 20.55], [1.21, -8.49, 19.48], [2.52, -3.69, 18.86], [0.92, -5.74, 18.49], [2.43, -9.63, 31.03], [6.62, -6.73, 30.48], [4.59, -9.6, 29.56], [4.3, -6.99, 29.45], [5.74, -4.95, 28.46], [3.37, -8.3, 27.63], [5.91, -7.72, 27.29], [4.03, -10.39, 26.23], [5.26, -5.62, 25.97], [3.83, -7.64, 25.1], [2.41, -9.66, 24.23], [6.5, -6.9, 23.94], [4.62, -9.56, 22.94], [4.29, -6.94, 22.63], [5.72, -4.94, 21.74], [3.3, -8.25, 20.98], [5.93, -7.71, 20.76], [4.09, -10.31, 19.87], [5.59, -5.71, 19.12], [4.01, -7.68, 18.59], [5.28, -11.64, 31.03], [9.47, -8.74, 30.48], [7.44, -11.61, 29.56], [7.15, -9.0, 29.45], [8.59, -6.97, 28.46], [6.22, -10.31, 27.63], [8.76, -9.74, 27.29], [6.88, -12.41, 26.23], [8.11, -7.63, 25.97], [6.69, -9.66, 25.1], [5.27, -11.68, 24.23], [9.36, -8.91, 23.94], [7.48, -11.62, 22.9], [7.2, -8.99, 22.63], [8.61, -6.98, 21.74], [6.3, -10.37, 20.98], [8.8, -9.67, 20.55], [6.76, -12.42, 19.46], [7.92, -7.36, 19.12], [6.6, -9.51, 18.6], [-3.28, -5.59, 31.03], [0.91, -2.69, 30.48], [-1.11, -5.56, 29.56], [-1.41, -2.95, 29.45], [0.03, -0.92, 28.46], [-2.34, -4.26, 27.63], [0.21, -3.69, 27.29], [-1.68, -6.36, 26.23], [-0.45, -1.58, 25.97], [-1.87, -3.61, 25.1], [-3.29, -5.63, 24.23], [0.8, -2.86, 23.94], [-1.11, -5.57, 22.83], [-1.38, -2.94, 22.53], [0.02, -0.95, 21.63], [-2.39, -4.32, 20.87], [0.25, -3.63, 20.47], [-1.73, -6.45, 19.41], [-0.55, -1.52, 18.85], [-1.95, -3.7, 18.48]], "relaxed_positions_A": [[-0.95, -5.38, 7.37], [0.0, -4.04, 9.57], [-0.95, -5.38, 11.94], [0.01, -4.02, 14.25], [-0.95, -5.37, 16.51], [-1.9, -2.69, 7.37], [-0.95, -1.35, 9.57], [-1.9, -2.69, 11.94], [-0.92, -1.31, 14.24], [9.56, -10.64, 16.3], [2.85, -8.07, 7.37], [3.8, -6.72, 9.57], [2.85, -8.07, 11.94], [3.83, -6.71, 14.23], [2.66, -8.06, 16.45], [1.9, -5.38, 7.37], [2.85, -4.04, 9.57], [1.9, -5.38, 11.94], [2.87, -3.99, 14.24], [2.0, -5.29, 16.31], [0.95, -2.69, 7.37], [1.9, -1.35, 9.57], [0.95, -2.69, 11.94], [1.89, -1.36, 14.27], [0.9, -2.75, 16.92], [0.0, -0.0, 7.37], [-2.85, -4.04, 9.57], [0.0, 0.0, 11.94], [-2.87, -4.07, 14.19], [-3.73, -5.44, 16.74], [6.66, -10.76, 7.37], [7.61, -9.41, 9.57], [6.66, -10.76, 11.94], [7.61, -9.38, 14.23], [6.72, -10.93, 16.46], [5.71, -8.07, 7.37], [6.66, -6.72, 9.57], [5.71, -8.07, 11.94], [6.68, -6.69, 14.32], [5.65, -8.14, 16.44], [4.76, -5.38, 7.37], [5.71, -4.04, 9.57], [4.75, -5.38, 11.94], [5.69, -4.05, 14.28], [4.73, -5.33, 16.75], [3.8, -2.69, 7.37], [0.95, -6.72, 9.57], [3.8, -2.69, 11.94], [0.92, -6.75, 14.19], [3.72, -2.63, 16.75], [8.56, -8.07, 7.37], [9.51, -6.72, 9.57], [8.56, -8.07, 11.94], [9.49, -6.75, 14.28], [8.61, -8.07, 16.76], [7.61, -5.38, 7.37], [4.75, -9.41, 9.57], [7.61, -5.38, 11.94], [4.72, -9.46, 14.24], [3.8, -10.76, 16.92], [-0.43, -7.65, 31.1], [3.76, -4.75, 30.55], [1.73, -7.62, 29.63], [1.43, -5.01, 29.51], [2.87, -2.97, 28.52], [0.5, -6.32, 27.69], [3.05, -5.75, 27.35], [1.16, -8.41, 26.29], [2.39, -3.64, 26.03], [0.97, -5.66, 25.16], [-0.45, -7.69, 24.3], [3.64, -4.92, 24.01], [1.73, -7.59, 22.96], [1.44, -4.97, 22.61], [2.86, -2.99, 21.67], [0.49, -6.37, 20.91], [3.09, -5.69, 20.66], [1.21, -8.51, 19.53], [2.51, -3.72, 18.89], [0.92, -5.78, 18.49], [2.42, -9.67, 31.1], [6.61, -6.77, 30.55], [4.58, -9.64, 29.63], [4.28, -7.03, 29.51], [5.73, -4.99, 28.52], [3.36, -8.34, 27.69], [5.9, -7.76, 27.35], [4.02, -10.43, 26.29], [5.25, -5.66, 26.03], [3.82, -7.68, 25.16], [2.4, -9.7, 24.3], [6.49, -6.93, 24.01], [4.61, -9.6, 23.0], [4.3, -6.97, 22.68], [5.72, -4.97, 21.77], [3.32, -8.28, 21.0], [5.92, -7.75, 20.79], [4.07, -10.37, 19.89], [5.55, -5.74, 19.13], [4.02, -7.73, 18.56], [5.27, -11.68, 31.1], [9.46, -8.78, 30.55], [7.43, -11.65, 29.63], [7.14, -9.04, 29.51], [8.58, -7.01, 28.52], [6.21, -10.35, 27.69], [8.75, -9.78, 27.35], [6.87, -12.45, 26.29], [8.1, -7.67, 26.03], [6.68, -9.7, 25.16], [5.26, -11.72, 24.3], [9.34, -8.95, 24.01], [7.47, -11.65, 22.96], [7.19, -9.02, 22.68], [8.61, -7.01, 21.77], [6.28, -10.38, 21.0], [8.8, -9.73, 20.66], [6.77, -12.44, 19.53], [7.94, -7.43, 19.13], [6.57, -9.54, 18.56], [-3.29, -5.63, 31.1], [0.9, -2.73, 30.55], [-1.13, -5.6, 29.63], [-1.42, -2.99, 29.51], [0.02, -0.96, 28.52], [-2.35, -4.3, 27.69], [0.2, -3.73, 27.35], [-1.69, -6.4, 26.29], [-0.46, -1.62, 26.03], [-1.88, -3.64, 25.16], [-3.3, -5.67, 24.3], [0.79, -2.9, 24.01], [-1.12, -5.61, 22.9], [-1.38, -2.97, 22.61], [0.02, -0.98, 21.67], [-2.39, -4.34, 20.91], [0.25, -3.67, 20.53], [-1.73, -6.46, 19.42], [-0.55, -1.55, 18.89], [-1.97, -3.74, 18.49]], "largest_force_eV_per_A": 0.044}, "run_times": ["structure search with the learned potential PET-MAD and D3 (140 atoms): 152 s on 16 vCPUs (Intel Xeon).", "r²SCAN+rVV10 relaxation of a slab in our DFT code, 7 runs (60 to 140 atoms): 103 to 907 s each on 16 vCPUs (Intel Xeon).", "r²SCAN+rVV10 single point of a slab in our DFT code, 7 runs (60 to 140 atoms): 53 to 510 s each on 16 vCPUs (AMD EPYC, Intel Xeon)."]}